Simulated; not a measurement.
{"formula": "Ca2AlRhO5", "space_group": "Cmc2_1", "property": "effective masses", "method": {"name": "r²SCAN without spin–orbit coupling or phonons, as the bare bands' conductivity masses, averaged over each edge's carriers at 300 K", "program": "The DFT code and BoltzTraP2 26.3.1"}, "notes": ["A carrier's mass is the harmonic mean over directions.", "The distance to the next band is the least at one k-point, among the states within 0.1 eV of the edge.", "Coordinates of k are in the reciprocal axes of the conventional cell.", "The remaining notes are on the crystal's structure and ground state.", "In our tests on compounds of Rh, Ir, Pd, Pt or Au with oxygen or a halogen, the gap in r²SCAN was typically 30 to 50% narrower than HSE06's, which may itself be too wide."], "caution": "Some of these results are doubtful; see the notes after them.", "structure": {"cell": {"a": 3.201, "b": 12.64, "c": 10.121}, "sites": [["Ca", "4a", 0, 0.0968, 0], ["Ca", "4a", 0, 0.1476, 0.3717], ["Al", "4a", 0, 0.47, 0.2252], ["Rh", "4a", 0, 0.2164, 0.6502], ["O", "4a", 0, 0.0559, 0.6457], ["O", "4a", 0, 0.2743, 0.0187], ["O", "4a", 0, 0.3163, 0.2735], ["O", "4a", 0, 0.3845, 0.6722], ["O", "4a", 0, 0.4938, 0.8929]], "relaxed_in": "r²SCAN", "starting_structure": "a calculated one from the Alexandria database"}, "values": {"electron_mass_mₑ": 1.4, "electron_masses_by_direction_mₑ": {"along a": 0.76, "along c": 1.3, "along b": 42}, "electron_density_of_states_mass_mₑ": 3.9, "effective_density_of_conduction_states_at_300_K_per_cm3": 1.9e+20, "conduction_bottom_at": "near k = (0.33, 1, 0)", "distance_to_the_next_conduction_band_eV": 0.27, "hole_mass_mₑ": 3.5, "hole_masses_by_direction_mₑ": {"along b": 2.8, "along a": 3.8, "along c": 4.4}, "hole_density_of_states_mass_mₑ": 3.4, "effective_density_of_valence_states_at_300_K_per_cm3": 1.6e+20, "valence_top_at": "Γ", "distance_to_the_next_valence_band_eV": 0.03}, "ground_state": {"method": "r²SCAN", "program": "dft", "energy_above_hull_meV_per_atom": 33, "magnetic_order": "none"}, "notes_on_the_results": {"notes": ["The gap of these bands, 1.90 eV, is well under HSE06's with spin–orbit coupling, 3.44, but HSE06 can overstate the gaps of such compounds, so either may be the nearer."], "on_the_method": {"known_error": "We have no test on bands as narrow as its holes', whose masses depend strongly on the functional, and whose real carriers often hop as small polarons."}}, "run_times": {"this_property": ["r²SCAN single point with band energies, 5 runs (18 atoms, 81 k-points): from 16 s (bands at 68 k-points) to 28 s (bands at 320 k-points) on 16 vCPUs (AMD EPYC), summing to 1.9 min.", "BoltzTraP2, band interpolation and Boltzmann transport (18 atoms, 8 bands, 582 irreducible k-points): 5 s on 4 vCPUs (AMD EPYC).", "Together these used 31 vCPU-minutes."]}}